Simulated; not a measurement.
{"formula": "HgZn3S4", "space_group": "Pmn2_1", "property": "band gap", "method": {"name": "HSE06, without phonons or spin–orbit coupling, but for the values that name the coupling", "program": "dft", "known_error": "In our tests on 150 semiconductors to which it gave 1 to 4 eV, HSE06 missed the measured gap by 0.3 eV on average, and was up to about 1 eV too narrow in ionic ones."}, "notes": ["The change that spin–orbit coupling makes to the gap is from HSE06 made self-consistent with it."], "values": {"band_gap_eV": 2.41, "gap_type": "direct", "valence_top_at": "Γ", "conduction_bottom_at": "Γ", "least_direct_gap_eV": 2.41, "band_gap_with_spin_orbit_eV": 2.41, "least_direct_gap_with_spin_orbit_eV": 2.41}, "structure": {"cell": {"a": 7.788, "b": 6.739, "c": 6.4}, "sites": [["Hg", "2a", 0, 0.1646, 0], ["Zn", "2a", 0, 0.8254, 0.495], ["Zn", "4b", 0.2494, 0.3358, 0.4933], ["S", "2a", 0, 0.1605, 0.3981], ["S", "2a", 0, 0.8086, 0.86], ["S", "4b", 0.2352, 0.657, 0.3584]], "relaxed_in": "r²SCAN", "starting_structure": "a calculated one from the Alexandria database"}, "ground_state": {"method": "r²SCAN", "program": "dft", "energy_above_hull_meV_per_atom": 16, "band_gap_eV": 1.75, "band_gap_with_spin_orbit_eV": 1.75, "magnetic_order": "none"}, "run_times": {"this_property": ["HSE06 single point, 2 runs (16 atoms): 16 s (3×3×3 k-mesh) and 17 s (36 k-points) on 16 vCPUs (AMD EPYC).", "HSE06+SOC single point (16 atoms, 3×3×3 k-mesh): 2.1 min on 16 vCPUs (AMD EPYC).", "Together these used 43 vCPU-minutes."]}}